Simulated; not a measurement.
{"material": "Y on 6H-SiC(000-1)", "family": "contacts to silicon carbide", "design": {"semiconductor": "6H-SiC", "face": "(000-1)", "contact": "Y"}, "name": "Y on 6H-SiC(000-1)", "semiconductor": "6H-SiC", "semiconductor_face": "(000-1)", "contact": "Y", "contact_structure": "hcp", "contact_space_group": "P6_3/mmc", "spin": "none, so any magnetic order is left out", "terminating_element": null, "segregated_element": null, "method": "Periodic cells of alternating semiconductor and contact, each with two interfaces and its own orientation of the contact, which takes the strain. The learned potential PET-MAD chose each cell's endings and arrangement. Our DFT code then relaxed all but the semiconductor's middle in r²SCAN (PAW, 480 eV). A barrier joins r²SCAN's Fermi level to the bulk's HSE06 band edges through the electrostatic potential in that middle, with spin–orbit coupling in the valence edge. It is the named face's, and the interface energy is the mean of that face's and the opposite one's. The interface energy is against the bulk semiconductor and the strained contact, whose strain energy is the learned potential's, at the chemical potentials given, and against the pure element for any added atoms. A relaxation has settled once its forces are under 0.12 eV/Å and the next step promises under 0.03 eV, or once they are under 0.35 eV/Å and two steps have gained under 0.03 eV.", "check_against_measurements": {"summary": "This method failed its comparison with measurements on such contacts. Against 8 published barriers of cleanly laid or reacted contacts on bare 6H-SiC, it was 0.39 eV off (root mean square), and 0.18 eV too high on average. Seven more, on oxygen-covered 3C-SiC, were 0.71 eV too low. Over all 15, the difference between two contacts was 0.51 eV off, which is worse than the 0.41 eV of predicting none, and had the right sign in only 12 of 23 pairs that differ by 0.2 eV or more. Most compounds, and interface energies, are unchecked. The calculated gaps are 0.11 to 0.14 eV under the measured ones in Hara's thesis (Kyoto University). So these values are this method's, and aren't known to be a real contact's.", "properties": {}}, "notes": ["on this polar face the barrier is rough, as the potential's slope in the semiconductor's middle is followed in a straight line to the face", "every interface is clean and at 0 K; the search lets the outer 3 to 4 Å of each crystal mix, which for a reactive metal can take up most or all of the contact, as that may be only 11 Å thick", "the search is short and can miss the lowest arrangement, and the barriers have no image lowering or band bending", "the k-mesh is shifted to leave out the zone's centre, so states at a band's very edge aren't sampled; a negative barrier means that the Fermi level lies in the band, and its size is rough", "VASP supplied the band edges' small steps from the k-mesh to the true extrema, and the spin–orbit shift", "the search could add or remove outer atoms, so the element that meets the contact needn't be the one that usually ends this face"], "caution": "Some of these results are doubtful; see the notes after them.", "electron_barrier_eV": 1.93, "hole_barrier_eV": 0.98, "hse06_band_gap_eV": 2.91, "interface_energy_J_per_m2": 0.68, "values_are": "means over the cells", "cells_without_a_result": 0, "barrier_standard_error_eV": 0.27, "barrier_standard_error_is": "from the 0.27 eV by which such a contact's cells usually scatter", "chemical_potentials_against_the_elements_eV": {"Si": -0.36, "C": -0.36, "Y": 0.0}, "cells": [{"contact_face": "(0001)", "contact_strains_percent": [-3.6, -3.6], "area_angstrom2": 32.8, "formula": "C29Si30Y18", "electron_barrier_eV": 1.93, "hole_barrier_eV": 0.98, "interface_energy_J_per_m2": 0.68, "rough_electron_barrier_at_the_opposite_face_eV": 1.43, "k_mesh": [6, 6, 1], "largest_force_eV_per_angstrom": 0.073, "relaxation_settled": true, "thickest_mixed_layer_angstrom": 2.9, "contact_atoms": 18, "contact_atoms_over_3.6_angstrom_from_the_semiconductors": 9, "structure_from_the_learned_potential": {"lattice_angstrom": [[6.153, 0.0, 0.0], [3.077, 5.329, 0.0], [0.521, 0.823, 36.701]], "species": ["Y", "Y", "Y", "C", "Y", "Y", "Y", "C", "C", "C", "C", "Si", "Si", "Si", "Si", "Si", "Si", "Si", "C", "C", "C", "C", "Si", "Si", "Si", "Si", "C", "C", "C", "C", "Si", "Si", "Si", "Si", "C", "C", "C", "C", "Si", "Si", "Si", "Si", "C", "C", "C", "C", "Si", "Si", "Si", "Si", "C", "C", "C", "C", "Si", "Si", "Si", "Si", "C", "C", "C", "C", "Si", "Si", "Si", "Y", "Y", "Y", "Y", "Y", "Y", "Y", "Y", "Y", "Y", "Y", "Y"], "cartesian_positions_angstrom": [[2.444, 2.675, -13.028], [5.616, 4.5, -12.996], [5.709, 0.999, -13.014], [6.591, 2.82, -11.686], [4.694, 2.659, -10.21], [7.634, 4.358, -10.206], [1.531, 0.879, -8.712], [6.18, 5.325, -7.232], [9.207, 5.312, -7.234], [7.686, 2.698, -7.24], [4.613, 2.666, -7.229], [4.62, 0.872, -7.773], [3.06, 3.559, -7.779], [6.16, 3.571, -7.762], [0.012, 0.006, -5.376], [1.539, 2.655, -5.38], [6.145, 5.338, -5.377], [4.616, 2.665, -5.309], [4.616, 0.886, -4.714], [6.156, 3.556, -4.717], [1.538, 0.89, -4.719], [3.075, 3.554, -4.716], [4.615, 0.888, -2.831], [6.153, 3.553, -2.831], [1.538, 0.888, -2.831], [3.077, 3.553, -2.831], [3.077, 1.776, -2.204], [4.615, 4.441, -2.204], [6.153, 1.776, -2.204], [7.692, 4.441, -2.204], [3.077, 1.776, -0.317], [4.615, 4.441, -0.317], [6.153, 1.776, -0.317], [7.692, 4.441, -0.317], [0.0, 0.0, 0.307], [1.538, 2.664, 0.307], [6.153, 5.329, 0.307], [4.615, 2.664, 0.307], [0.0, 0.0, 2.2], [1.538, 2.664, 2.2], [6.153, 5.329, 2.2], [4.615, 2.664, 2.2], [3.077, 1.776, 2.831], [4.615, 4.441, 2.831], [6.153, 1.776, 2.831], [7.692, 4.441, 2.831], [3.076, 1.768, 4.72], [4.619, 4.442, 4.719], [6.154, 1.775, 4.731], [7.688, 4.441, 4.719], [4.614, 0.885, 5.355], [6.153, 3.554, 5.352], [1.539, 0.884, 5.356], [3.077, 3.549, 5.334], [3.076, 3.546, 7.207], [6.153, 3.596, 7.254], [1.574, 0.863, 7.26], [4.58, 0.864, 7.261], [7.689, 2.662, 7.832], [-0.0, -0.01, 7.834], [4.615, 2.664, 7.832], [3.077, -0.001, 7.926], [7.683, 2.695, 9.7], [4.624, 2.716, 9.7], [3.091, 5.245, 9.702], [3.088, 0.025, 10.434], [6.158, 1.758, 11.905], [3.079, 3.526, 11.939], [5.052, 0.005, 14.789], [5.147, 3.6, 14.798], [2.063, 1.725, 14.808], [6.14, 5.322, 17.717], [6.13, 1.777, 17.709], [3.06, 3.558, 17.709], [2.035, 1.781, 20.636], [5.111, 3.556, 20.661], [8.191, 5.338, 20.658]]}, "structure_relaxed_in_r2scan": {"lattice_angstrom": [[6.153, 0.0, 0.0], [3.077, 5.329, 0.0], [0.488, 0.861, 36.564]], "species": ["Y", "Y", "Y", "C", "Y", "Y", "Y", "C", "C", "C", "C", "Si", "Si", "Si", "Si", "Si", "Si", "Si", "C", "C", "C", "C", "Si", "Si", "Si", "Si", "C", "C", "C", "C", "Si", "Si", "Si", "Si", "C", "C", "C", "C", "Si", "Si", "Si", "Si", "C", "C", "C", "C", "Si", "Si", "Si", "Si", "C", "C", "C", "C", "Si", "Si", "Si", "Si", "C", "C", "C", "C", "Si", "Si", "Si", "Y", "Y", "Y", "Y", "Y", "Y", "Y", "Y", "Y", "Y", "Y", "Y"], "cartesian_positions_angstrom": [[2.435, 2.68, -12.996], [5.643, 4.501, -12.954], [5.746, 1.022, -12.968], [6.596, 2.878, -11.638], [4.698, 2.657, -10.148], [7.631, 4.349, -10.083], [1.525, 0.875, -8.692], [6.184, 5.325, -7.24], [9.204, 5.306, -7.233], [7.687, 2.707, -7.257], [4.613, 2.659, -7.226], [4.625, 0.875, -7.776], [3.074, 3.555, -7.772], [6.147, 3.571, -7.747], [0.008, 0.002, -5.366], [1.538, 2.658, -5.375], [6.149, 5.337, -5.368], [4.614, 2.663, -5.311], [4.617, 0.886, -4.717], [6.155, 3.555, -4.722], [1.539, 0.891, -4.727], [3.074, 3.552, -4.72], [4.615, 0.888, -2.831], [6.153, 3.553, -2.831], [1.538, 0.888, -2.831], [3.077, 3.553, -2.831], [3.077, 1.776, -2.204], [4.615, 4.441, -2.204], [6.153, 1.776, -2.204], [7.692, 4.441, -2.204], [3.077, 1.776, -0.317], [4.615, 4.441, -0.317], [6.153, 1.776, -0.317], [7.692, 4.441, -0.317], [0.0, 0.0, 0.307], [1.538, 2.664, 0.307], [6.153, 5.329, 0.307], [4.615, 2.664, 0.307], [0.0, 0.0, 2.2], [1.538, 2.664, 2.2], [6.153, 5.329, 2.2], [4.615, 2.664, 2.2], [3.077, 1.776, 2.831], [4.615, 4.441, 2.831], [6.153, 1.776, 2.831], [7.692, 4.441, 2.831], [3.076, 1.771, 4.718], [4.62, 4.444, 4.718], [6.153, 1.776, 4.731], [7.687, 4.444, 4.718], [4.612, 0.887, 5.349], [6.153, 3.555, 5.347], [1.54, 0.887, 5.349], [3.077, 3.552, 5.324], [3.078, 3.553, 7.196], [6.153, 3.595, 7.247], [1.573, 0.867, 7.25], [4.577, 0.867, 7.251], [7.695, 2.667, 7.82], [-0.002, -0.004, 7.82], [4.613, 2.667, 7.819], [3.075, -0.001, 7.926], [7.73, 2.695, 9.676], [4.583, 2.695, 9.677], [3.07, 5.273, 9.677], [3.072, 0.002, 10.447], [6.159, 1.777, 11.846], [3.072, 3.547, 11.882], [5.059, 0.011, 14.748], [5.15, 3.598, 14.758], [2.064, 1.721, 14.745], [6.143, 5.328, 17.63], [6.13, 1.78, 17.65], [3.071, 3.565, 17.644], [2.039, 1.774, 20.53], [5.099, 3.549, 20.553], [8.208, 5.346, 20.543]]}}], "notes_on_the_results": {"notes": ["the chemical potentials given are in the middle of the range that the two crystals allow; the search could add or remove atoms at those, as if from a reservoir, and the interface energy includes what that gained; had the two crystals been their only source, with pure elements left over, the same cells would give about 0.8 J/m², or less if those elements reacted in turn", "in its cell the two crystals have mixed, so the interface isn't abrupt: the barrier there is that of the mixed layer found, and not of the contact's own crystal and face, and the interface energy includes the heat of that reaction, as far as this thin cell and short search let it go"]}, "run_times": ["structure search with the learned potential PET-MAD (77 atoms): 421 s on 16 vCPUs (Intel Xeon).", "r²SCAN relaxation in our DFT code (77 atoms): 167 s on 16 vCPUs (AMD EPYC).", "r²SCAN single point in our DFT code (77 atoms): 133 s on 16 vCPUs (AMD EPYC)."]}